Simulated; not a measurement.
{"material": "amorphous SiO₂/largely crystalline HfO₂ with an oxide layer of 50% B and 50% Zr", "family": "dipole layers between amorphous silica and largely crystalline hafnia", "design": {"dopant": "B", "codopant": "Zr", "share": 50}, "added_cations_1e14_per_cm2": {"B": 3.63, "Zr": 3.63}, "method": "Learned potentials made this structure. NEP89 quenched the two films, and PET-MAD relaxed them, and then, with every mass set to 25 u, melted the middle of the stack at 5000 K, held it at 3200 K for 4.5 ps, cooled it to 1400 K in 9 ps and then to 100 K, and relaxed it. r²SCAN at 500 eV (PAW, Γ point, dipole correction) then relaxed it for up to 12 steps, towards 0.12 eV/Å. Atoms tagged 0 stayed where the potentials put them, and those tagged 2 moved as one body. The undoped stacks' and crystalline oxides' values were calculated beforehand in the DFT code, with the same PAW files. A threshold shift is the vacuum step of a blank, which is the same stack with a layer of HfO₂, less this stack's.", "check_against_measurements": "This method missed its check: for six elements, differences between mean shifts were 0.32 V off, where 0.25 was allowed and predicting no change gives 0.44. That supports a large change's direction, and not its size. The other quantities are unchecked. No measured shift was compared for B. No measured shift was compared for Zr.", "limits": "There is no silicon channel, gate metal or fixed charge, and the layer was put at the interface by hand. The potentials have no explicit long-range electrostatics. PET-MAD's energies favour large dipoles more than r²SCAN's do, so it probably exaggerates differences between layers. The slab's free faces can set its gap. The melt's height is fixed by an assumed volume for each oxide, which the added thickness mostly repeats.", "note": "This is one small glass. Its step scatters from glass to glass by 0.6 to 1.2 V, depending on the layer, so only the mean of many is a prediction. A state's shares are as the DFT code divides it among the atoms, and another division would give other shares.", "zero_of_the_shifts": "The blank only adds HfO₂ to HfO₂, which should shift nothing, yet its vacuum step lies 0.26 ± 0.05 V from that of the stack with no layer, for an unknown cause. So the zero of these shifts is unsure by about that much, and those from the blank were mostly more negative than the measured ones. This layer's mean shift is negative from the blank and positive from the stack with no layer, so the calculation doesn't show which way it moves a threshold.", "threshold_shift_of_all_cells_V": {"mean": -0.126, "standard_error": 0.064, "cells": 127, "mean_from_the_stack_with_no_layer": 0.138}, "r2SCAN": {"vacuum_step_hafnia_less_silica_eV": -0.622, "slab_gap_eV": 3.933, "highest_filled_state_shares": {"O": 0.95, "Si": 0.0, "Hf": 0.05, "B": 0.0, "Zr": 0.0}, "lowest_empty_state_shares": {"O": 0.32, "Si": 0.01, "Hf": 0.04, "B": 0.01, "Zr": 0.62}, "threshold_shift_V": -0.608, "largest_force_left_eV_per_angstrom": 0.077, "dopants": {"B": {"effective_coordination_number": 2.96, "oxygen_bond_angstrom": 1.376, "share_of_its_oxygens_on_Si": 0.0, "share_of_its_oxygens_on_Hf": 0.5}, "Zr": {"effective_coordination_number": 5.15, "oxygen_bond_angstrom": 2.087, "share_of_its_oxygens_on_Si": 0.1, "share_of_its_oxygens_on_Hf": 0.7}}, "Si_O_Si_bridges": 47, "oxygens_on_one_Si": 2, "O_O_bonds": 0}, "structure_from_the_learned_potentials": {"cell_angstrom": [10.5, 10.5, 29.0], "elements": "O Si O O Si Si O O O O O Si O Si O Si O O Si O O O O Si Si O Si O Si O Si O O O Si Si O O Si O O O Si O Si O Si Si Si O O O Si Si O O O Si O O O O O O O Si O O O O O O O O O Hf Hf O O O O O O O O Hf O O O O O O O Hf O O O O O O Hf Hf O O O O Hf O Hf Hf O O O Hf Hf O O O O Hf O O O Hf O Hf O O O Hf Hf Hf O Hf O Hf O Hf Hf Hf Hf O O Hf B O O O B O O B O O B Zr O Zr Zr O O O O O Zr O", "tags": "1000001100100110001011011011110010101011100100010011000011100010000010102122111222221221122212122111122111111221111212211121222222222211112211111111111111111111111111", "positions_angstrom": [[8.421, 9.397, 9.652], [5.124, 1.172, 6.249], [5.323, 3.706, 8.587], [8.865, 1.651, 5.952], [7.66, 2.62, 6.471], [10.136, 1.412, 6.922], [7.991, 1.141, 12.272], [3.841, 0.64, 10.363], [8.237, 4.099, 6.219], [4.528, 6.225, 8.593], [10.489, 7.766, 12.667], [8.641, 9.618, 8.079], [7.549, 8.554, 5.228], [3.84, 1.339, 11.847], [3.46, 2.894, 11.794], [0.167, 6.698, 8.613], [8.772, 8.165, 7.377], [3.753, 8.69, 9.054], [2.948, 10.052, 9.517], [9.89, 0.076, 7.801], [9.871, 4.057, 10.141], [5.288, 1.209, 12.545], [0.75, 8.021, 7.817], [9.562, 7.027, 11.598], [1.522, 10.087, 12.304], [2.434, 0.303, 8.113], [7.293, 8.653, 10.552], [8.08, 7.676, 11.56], [2.376, 3.657, 10.897], [3.242, 4.573, 9.946], [5.025, 7.752, 8.638], [9.002, 6.321, 5.409], [6.345, 1.79, 10.281], [10.246, 2.674, 7.951], [9.522, 1.401, 11.862], [6.013, 2.256, 8.784], [0.05, 0.256, 12.316], [3.163, 4.462, 7.19], [10.441, 2.678, 9.527], [1.348, 4.526, 11.806], [6.451, 9.782, 11.314], [3.552, 1.296, 5.869], [1.809, 5.321, 6.888], [1.438, 1.36, 16.031], [9.44, 5.14, 6.437], [1.423, 5.681, 8.441], [2.34, 0.419, 6.503], [10.242, 4.254, 11.712], [8.935, 7.883, 5.769], [7.305, 10.165, 7.355], [1.871, 9.627, 10.744], [9.935, 2.857, 12.484], [4.047, 4.688, 8.582], [1.264, 8.144, 6.268], [5.156, 1.198, 7.887], [0.493, 4.634, 6.167], [6.245, 7.813, 9.682], [6.556, 0.863, 11.603], [9.629, 1.48, 10.242], [9.471, 5.82, 7.915], [0.996, 1.225, 6.098], [10.416, 8.448, 5.364], [9.37, 5.507, 12.18], [2.024, 6.709, 6.021], [6.22, 2.295, 5.759], [6.49, 9.203, 6.307], [7.465, 2.416, 8.075], [5.609, 8.139, 7.162], [10.259, 7.047, 10.129], [2.268, 9.375, 5.981], [1.501, 2.584, 10.016], [5.518, 10.246, 5.572], [4.444, 5.065, 23.722], [5.545, 5.092, 20.016], [6.929, 10.313, 21.955], [8.404, 3.314, 23.342], [6.616, 5.152, 18.174], [3.199, 6.107, 17.642], [7.769, 6.819, 17.501], [1.679, 3.31, 21.956], [4.446, 8.562, 23.719], [6.926, 3.315, 21.959], [9.651, 3.322, 21.754], [4.447, 1.564, 23.719], [5.79, 0.002, 18.243], [5.814, 5.065, 22.249], [4.404, 10.316, 21.762], [5.498, 3.306, 18.11], [8.341, 1.487, 19.798], [1.679, 6.81, 21.958], [2.004, 1.558, 23.769], [9.699, 1.566, 23.708], [8.293, 9.066, 19.143], [0.565, 5.061, 22.241], [8.751, 8.612, 14.94], [7.258, 8.565, 23.77], [2.003, 5.058, 23.771], [3.073, 1.449, 19.765], [5.504, 7.028, 14.706], [5.527, 1.641, 20.15], [1.681, 1.529, 18.253], [0.568, 8.56, 22.239], [4.4, 6.816, 21.764], [6.197, 5.166, 16.207], [0.219, 10.464, 18.022], [7.988, 3.866, 18.768], [9.611, 10.337, 19.706], [2.718, 3.297, 18.099], [9.834, 1.927, 16.072], [0.569, 1.56, 22.238], [7.259, 1.563, 23.769], [2.893, 10.361, 17.687], [5.41, 6.893, 18.141], [1.334, 8.594, 18.269], [4.133, 3.294, 19.646], [2.004, 8.562, 23.77], [2.422, 6.842, 14.811], [6.928, 6.813, 21.96], [1.681, 10.311, 21.953], [1.566, 5.014, 18.42], [9.148, 6.104, 15.006], [1.292, 8.834, 16.146], [9.697, 5.066, 23.715], [9.62, 3.205, 19.667], [9.699, 8.562, 23.71], [8.405, 6.812, 23.343], [4.399, 3.319, 21.764], [9.652, 6.815, 21.754], [7.257, 5.063, 23.772], [3.15, 3.31, 23.348], [8.405, 10.312, 23.34], [5.816, 1.563, 22.248], [9.655, 10.314, 21.754], [3.151, 10.31, 23.345], [2.941, 5.072, 19.95], [7.328, 7.002, 15.555], [3.051, 8.486, 19.399], [6.852, 1.809, 18.484], [3.151, 6.81, 23.348], [5.817, 8.564, 22.247], [4.246, 10.305, 19.58], [8.171, 1.62, 17.028], [0.446, 1.603, 20.057], [4.09, 6.74, 19.637], [5.94, 9.756, 15.393], [0.713, 5.392, 14.498], [2.691, 0.659, 12.761], [0.449, 8.809, 20.066], [9.928, 4.983, 14.955], [3.031, 4.606, 15.034], [5.505, 8.574, 20.091], [8.358, 9.953, 14.835], [0.159, 3.046, 17.849], [9.3, 0.435, 14.86], [2.093, 5.514, 14.737], [6.659, 8.553, 18.334], [0.704, 6.762, 17.899], [0.402, 7.717, 14.612], [4.306, 5.983, 15.879], [1.65, 9.265, 13.729], [9.634, 3.72, 15.25], [6.403, 8.78, 16.301], [6.996, 10.296, 14.682], [0.321, 4.792, 20.006], [2.577, 10.264, 15.536], [4.619, 10.09, 15.3]]}, "structure_after_r2SCAN": {"cell_angstrom": [10.5, 10.5, 29.0], "elements": "O Si O O Si Si O O O O O Si O Si O Si O O Si O O O O Si Si O Si O Si O Si O O O Si Si O O Si O O O Si O Si O Si Si Si O O O Si Si O O O Si O O O O O O O Si O O O O O O O O O Hf Hf O O O O O O O O Hf O O O O O O O Hf O O O O O O Hf Hf O O O O Hf O Hf Hf O O O Hf Hf O O O O Hf O O O Hf O Hf O O O Hf Hf Hf O Hf O Hf O Hf Hf Hf Hf O O Hf B O O O B O O B O O B Zr O Zr Zr O O O O O Zr O", "tags": "1000001100100110001011011011110010101011100100010011000011100010000010102122111222221221122212122111122111111221111212211121222222222211112211111111111111111111111111", "positions_angstrom": [[8.406, 9.407, 9.651], [5.124, 1.172, 6.249], [5.323, 3.706, 8.587], [8.865, 1.651, 5.952], [7.66, 2.62, 6.471], [10.136, 1.412, 6.922], [7.968, 1.162, 12.256], [3.81, 0.639, 10.37], [8.237, 4.099, 6.219], [4.528, 6.225, 8.593], [10.466, 7.748, 12.633], [8.641, 9.618, 8.079], [7.549, 8.554, 5.228], [3.8, 1.327, 11.858], [3.387, 2.874, 11.828], [0.167, 6.698, 8.613], [8.772, 8.165, 7.377], [3.753, 8.69, 9.054], [2.937, 10.044, 9.514], [9.89, 0.076, 7.801], [9.838, 4.055, 10.118], [5.256, 1.227, 12.535], [0.75, 8.021, 7.817], [9.527, 7.015, 11.58], [1.484, 10.048, 12.274], [2.434, 0.303, 8.113], [7.276, 8.666, 10.552], [8.055, 7.678, 11.55], [2.348, 3.655, 10.895], [3.245, 4.543, 9.945], [5.025, 7.752, 8.638], [9.002, 6.321, 5.409], [6.327, 1.78, 10.276], [10.246, 2.674, 7.951], [9.5, 1.397, 11.844], [6.013, 2.256, 8.784], [0.032, 0.251, 12.278], [3.163, 4.462, 7.19], [10.416, 2.672, 9.527], [1.316, 4.559, 11.767], [6.432, 9.788, 11.319], [3.552, 1.296, 5.869], [1.809, 5.321, 6.888], [1.344, 1.35, 15.913], [9.44, 5.14, 6.437], [1.423, 5.681, 8.441], [2.34, 0.419, 6.503], [10.214, 4.254, 11.686], [8.935, 7.883, 5.769], [7.305, 10.165, 7.355], [1.847, 9.607, 10.713], [9.938, 2.85, 12.452], [4.047, 4.688, 8.582], [1.264, 8.144, 6.268], [5.156, 1.198, 7.887], [0.493, 4.634, 6.167], [6.239, 7.822, 9.678], [6.529, 0.869, 11.61], [9.594, 1.476, 10.223], [9.471, 5.82, 7.915], [0.996, 1.225, 6.098], [10.416, 8.448, 5.364], [9.321, 5.494, 12.142], [2.024, 6.709, 6.021], [6.22, 2.295, 5.759], [6.49, 9.203, 6.307], [7.465, 2.416, 8.075], [5.609, 8.139, 7.162], [10.235, 7.043, 10.116], [2.268, 9.375, 5.981], [1.473, 2.584, 10.018], [5.518, 10.246, 5.572], [4.336, 5.08, 23.604], [5.436, 5.083, 19.91], [6.821, 10.328, 21.837], [8.296, 3.329, 23.224], [6.504, 5.147, 18.074], [3.169, 6.022, 17.493], [7.671, 6.799, 17.401], [1.571, 3.325, 21.838], [4.338, 8.577, 23.601], [6.818, 3.33, 21.841], [9.543, 3.337, 21.636], [4.339, 1.578, 23.602], [5.683, 0.004, 18.132], [5.706, 5.08, 22.131], [4.296, 10.331, 21.644], [5.376, 3.304, 17.996], [8.23, 1.495, 19.684], [1.571, 6.825, 21.84], [1.896, 1.573, 23.652], [9.591, 1.581, 23.59], [8.201, 9.058, 19.03], [0.457, 5.076, 22.123], [8.666, 8.558, 14.851], [7.15, 8.58, 23.652], [1.896, 5.073, 23.653], [2.969, 1.448, 19.645], [5.385, 7.0, 14.615], [5.417, 1.652, 20.031], [1.572, 1.53, 18.145], [0.46, 8.575, 22.121], [4.292, 6.831, 21.646], [6.089, 5.132, 16.112], [0.094, 10.483, 17.887], [7.875, 3.853, 18.641], [9.495, 10.35, 19.591], [2.594, 3.299, 17.998], [9.723, 1.859, 15.986], [0.461, 1.575, 22.12], [7.151, 1.578, 23.651], [2.786, 10.359, 17.58], [5.335, 6.902, 18.069], [1.237, 8.624, 18.16], [4.022, 3.295, 19.534], [1.896, 8.577, 23.652], [2.313, 6.767, 14.692], [6.82, 6.828, 21.842], [1.573, 10.326, 21.835], [1.471, 5.018, 18.309], [8.996, 6.031, 14.936], [1.216, 8.842, 16.045], [9.589, 5.081, 23.597], [9.511, 3.204, 19.549], [9.591, 8.577, 23.592], [8.297, 6.827, 23.225], [4.291, 3.334, 21.646], [9.544, 6.83, 21.636], [7.149, 5.078, 23.654], [3.042, 3.324, 23.23], [8.297, 10.327, 23.222], [5.708, 1.578, 22.13], [9.547, 10.329, 21.636], [3.043, 10.325, 23.228], [2.825, 5.096, 19.836], [7.211, 6.964, 15.464], [2.956, 8.469, 19.262], [6.742, 1.816, 18.371], [3.043, 6.825, 23.23], [5.709, 8.579, 22.13], [4.149, 10.306, 19.464], [8.049, 1.545, 16.918], [0.342, 1.607, 19.942], [4.0, 6.74, 19.537], [5.857, 9.717, 15.266], [0.572, 5.348, 14.481], [2.665, 0.608, 12.762], [0.353, 8.838, 19.94], [9.778, 4.917, 14.887], [2.899, 4.514, 14.861], [5.403, 8.602, 19.983], [8.27, 9.892, 14.72], [0.026, 2.997, 17.729], [9.208, 0.377, 14.752], [1.965, 5.442, 14.628], [6.563, 8.554, 18.224], [0.667, 6.78, 17.741], [0.323, 7.678, 14.589], [4.195, 5.877, 15.72], [1.594, 9.216, 13.683], [9.486, 3.649, 15.151], [6.321, 8.771, 16.196], [6.911, 10.223, 14.524], [0.208, 4.796, 19.865], [2.508, 10.284, 15.425], [4.54, 10.058, 15.18]]}, "run_times": ["melt and quench of 2 cells with the learned potential PET-MAD, 64 runs (166 atoms): 2,030 to 6,661 s each on 4 vCPUs (AMD EPYC, Intel Xeon).", "r²SCAN relaxation, 127 runs (166 atoms): 93 to 760 s each on 16 vCPUs (AMD EPYC, Intel Xeon).", "HSE06 single point, 4 runs (166 atoms): 392 to 608 s each on 16 vCPUs (AMD EPYC)."]}